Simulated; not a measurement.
{"formula": "Sr4SbNTe", "space_group": "Cmcm", "property": "spin–orbit splittings at the band edges", "method": {"name": "r²SCAN with spin–orbit coupling", "program": "dft", "known_error": "In our tests on 11 semiconductors with no atom heavier than tellurium, r²SCAN's split-off energies were typically 5% under the measured ones (in Carrier and Wei, arXiv:cond-mat/0403409), while its gaps are usually too narrow, and its spin splittings have had only one test against measurement (Sakano et al., arXiv:1205.3005)."}, "notes": ["The bands, and so the gap, were made self-consistent with spin–orbit coupling, with no atom moved.", "The crystal has an inversion, which with time reversal keeps every level twofold, so no band's spins are split.", "Coordinates of k are in the reciprocal axes of the conventional cell.", "The remaining notes are on the crystal's structure and ground state.", "Without spin–orbit coupling, a narrow gap in r²SCAN+rVV10 of a compound of Sb, Te, Hg or Tl can be too wide as well as too narrow."], "structure": {"cell": {"a": 7.178, "b": 16.815, "c": 7.179}, "sites": [["Sr", "4c", 0, 0.0883, 0.25], ["Sr", "4c", 0, 0.4061, 0.25], ["Sr", "8d", 0.25, 0.25, 0], ["Sb", "4c", 0, 0.89, 0.25], ["N", "4c", 0, 0.253, 0.25], ["Te", "4c", 0, 0.6083, 0.25]], "relaxed_in": "r²SCAN+rVV10", "starting_structure": "a calculated one from the Alexandria database"}, "values": {"r²SCAN_gap_without_the_coupling_eV": 0.73, "r²SCAN_gap_with_the_coupling_eV": 0.69, "valence_top_at": "Γ", "conduction_bottom_at": "zone-boundary point k = (0, 1, 0)", "valence_spin_splitting_meV": 0, "valence_spin_splitting_coefficient_α_eV_Å": 0, "conduction_spin_splitting_meV": 0, "conduction_spin_splitting_coefficient_α_eV_Å": 0}, "ground_state": {"method": "r²SCAN+rVV10", "program": "dft", "energy_above_hull_meV_per_atom": 26, "magnetic_order": "none"}, "notes_on_the_results": {"notes": ["Without the coupling, neither edge is a threefold level that lies clear of the other bands, so no split-off energy is given."]}, "run_times": {"this_property": ["r²SCAN single point, 2 runs (14 atoms): 13 s (24 k-points) and 33 s (120 k-points) on 4 vCPUs (AMD EPYC).", "r²SCAN single point with band energies (14 atoms, 75 k-points, bands at 62 k-points): 14 s on 16 vCPUs (AMD EPYC).", "r²SCAN single point with band energies (14 atoms, 75 k-points, bands at 8 k-points): 19 s on 4 vCPUs (AMD EPYC).", "r²SCAN+SOC single point with band energies (14 atoms, 36 k-points, with a search for the band edges over many further k-points): 20 s on 16 vCPUs (AMD EPYC).", "Together these used 13 vCPU-minutes."]}}